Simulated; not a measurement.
{"property": "capture of carriers at a defect's level", "host": "diamond", "formula": "C", "space_group": "Fd-3m", "defect": "Al on a site of C next to O on a site of C", "symbol": "Al_C–O_C", "level": "(0/-1)", "series": ["Capture at the levels of Al_C–O_C in diamond", "Capture at the (0/-1) level of Al_C in diamond, alone and with a neighbouring defect", "Capture at the (0/-1) level of O_C in diamond, alone and with a neighbouring defect"], "method": "Every value is calculated by DFT, and not measured, in our plane-wave PAW DFT code. Each is under its method's name: the screened hybrid HSE06; DD-r²SCAN, which is r²SCAN with a share of 1/ε∞ = 0.173 of unscreened exact exchange; the middle-range hybrid HISS; or plain r²SCAN, whose gap is too narrow. The cell has 216 sites, on r²SCAN's lattice, with a shifted 2×2×2 k-mesh and smooth cutoffs centred on 510 eV (HSE06 and HISS) and 540 eV (DD-r²SCAN and r²SCAN). Each charge's start came from a search of many sites, shapes and spins in r²SCAN and HSE06, on an earlier build. HSE06 relaxed those starts. To find two states that a downhill path joins, one charge's structure is then given the other charge and relaxed. Each method relaxed both states at those spins, and followed each along the line through the minima, with closed shells kept unpolarised. Lower electronic states were searched for at both minima's structures, and not at the other points. The points take a looser SCF tolerance than the default, which moved a test's energy by under 0.2 meV. Where the carrier leaves its orbital on the defect, the difference of the two curves is extended as a straight line. Levels have Kumagai and Oba's correction (Phys. Rev. B 89, 195205), and count from that method's own band edges. Cross-sections follow Alkauskas, Yan and Van de Walle (Phys. Rev. B 90, 075202), on each method's anharmonic curves. All take HSE06's electron–phonon coupling with the bands within 26 meV of the edge, uncorrected for the cell's charge, and a point charge's Sommerfeld factor at HSE06's harmonic mean mass. That analysis is by our own code. There is no spin–orbit coupling, dispersion term, vibrational entropy or narrowing of the gap by vibrations.", "lab_check": {"result": "This kind missed most of the marks that were set before it was compared with measurements. Only its levels passed. The figures are HSE06's, mostly for Si, Ge and GaN, and no gate oxide or silicon nitride was checked.", "levels": "Passed in HSE06 and DD-r²SCAN, and missed in the other two. 55 of 57 were found, and missed by 0.13 eV on average (10% of the gap), and by up to 0.67. DD-r²SCAN's missed by 0.13, HISS's by 0.18 and r²SCAN's by 0.28. Differences within a host missed by 0.14 eV, which is 90% of their mean size, though those over 0.2 eV had the right sign in 93% of pairs. The only three in oxides (Ga₂O₃ and ZnO) were all about 0.4 eV too shallow (34 to 71% of their depth). HSE06's gaps of GaN and AlN are 8% too narrow, and the other hybrids' 5 to 16% too wide. Oxides' gaps may be further off.", "relaxation_energies": "Missed. 20 were too large by 0.17 eV on average (53% of the measured mean), as an offset and not a factor, and the other hybrids' were larger still. In GaN about 0.07 eV of that comes from how the measured ones are defined. Changes within a host were good to 28%, and those over 0.1 eV had the right sign in 96% of pairs. Ten phonon energies were 37% too low, largely as they leave out the ions beyond the cell.", "light": "Missed. All 16 energies were too low, by 0.45 eV on average (17%; DD-r²SCAN's missed by 12% and HISS's by 11%) and by up to 1.3 in ZnO, though changes over 0.2 eV within a host all had the right sign. Ten widths in GaN were within 11% on average, but their order was unreliable.", "cross_sections": "Missed badly. 30 of 44 got a value. The 16 that release under three times their relaxation energy were off by a median factor of 10, and by up to 10⁵. The other 14 were off by a median factor of about 6,000, and by up to 10¹⁰ or more, nearly all too low, as were all 7 at attractive centres.", "barriers": "Missed. The cross-sections' own had a value for only 11, which missed by 0.02 eV on average, or as much as their size. Of the 16 classical barriers on the curves, 8 were under 0.1 eV, and the rest were 0.12 to 2.3 eV. So a high barrier or a small cross-section here doesn't show that the real capture is slow."}, "known_error": "A random sample, of 69 levels of 25 defects, was repeated in HSE06 in a cell about twice as large, at one k-point. In gaps over 2 eV the levels moved by 0.3% of the gap on average, the relaxation energies by 1.5% of their mean and the barriers by 5% of theirs. In narrower gaps those were 1.3%, 7% and 27%, the last mostly in a few cases. Cross-sections typically moved under twofold, but at worst by over 10⁵ (in Ge). By the later, fuller set of those repeats, about one in nine distances between the minima, and one in seven Huang–Rhys factors, moved by 10% or more. Searching 26 crossings in all coordinates changed their barriers by about 20% of their mean, and lowered 5 by over 0.1 eV. In a small cell, VASP's HSE06 repeated 172 sums of the two relaxation energies to 0.3% of their mean in the wider gaps, and to 0.5% in the narrower. In one more it ended in another electronic state, and was 55% higher. A barrier that rests on an extended curve is rough. Searching 61 defects again, with three times the random moves, found a lower state at 7 of their 183 stable charges (4%).", "definitions": "Q is the mass-weighted distance along the straight line from the higher charge's minimum (x = 0) to the lower's (x = 1). A charge's relaxation energy is its energy at the other's structure above its own minimum. Its phonon energy is from the cell's curvature along Q about that minimum, and its Huang–Rhys factor counts the phonons in its relaxation. A barrier on the curves is the least classical energy at which the two states meet, with the carrier at its band's edge. Tunnelling or a crossing off the line can make a real activation energy far lower, and a repulsive centre's field adds to it. Marcus's is (released − λ)²/4λ, for the mean relaxation energy λ, where the two are within twofold. A capture is inverted if it releases more than the final charge's relaxation energy. Light's energies are vertical ones, between the level and that band's edge. They're given where they lie in the gap and both charges keep the carrier on the defect, and don't show that it glows. A width is at half height, for a Gaussian. It takes one vibration along the line for all those in the cell, and so is narrower than they would give wherever soft and stiff ones both take part. A cross-section is for direct capture by many phonons alone, into one final structure, and is the coefficient over √(3kT/m), with the density-of-states mass. It leaves out capture through excited or hydrogen-like states, other vibrations, Auger capture and light, so a real one can be far larger. The carrier is taken to be in its band, though many oxides trap holes by themselves. A host's atom between the sites, with an empty site beside it, has sometimes just swung aside by about 1 Å, with its bonds whole. A small v is a vacancy.", "notes_with_values_in_HSE06_unless_they_name_another_method": ["Some of these results are doubtful; see the notes after them."], "band_gap_eV": {"HSE06": 5.3, "DD-r²SCAN": 5.59, "HISS": 6.02, "r²SCAN": 4.36}, "level_above_valence_band_eV": {"HSE06": 2.99, "DD-r²SCAN": 3.21, "HISS": 3.45, "r²SCAN": 2.55}, "distance_between_the_minima_u½Å": {"HSE06": 1.89, "DD-r²SCAN": 1.92, "HISS": 1.91, "r²SCAN": 1.9}, "longest_move_of_an_atom_Å": {"HSE06": 0.26, "DD-r²SCAN": 0.26, "HISS": 0.26, "r²SCAN": 0.26}, "states": [{"charge": 0, "net_spin_μB": 1, "structure_in_HSE06": "One O lies 0.38 Å from a 4-fold site of C, with 2 C at 1.45 Å and 1 Al at 1.71 Å. One Al lies on a 4-fold site of C, with 1 O at 1.71 Å and 3 C at 1.77 to 1.79 Å. Those two atoms are 1.71 Å apart.", "relaxation_energy_eV": {"HSE06": 0.99, "DD-r²SCAN": 1.05, "HISS": 1.12, "r²SCAN": 0.95}, "phonon_energy_meV": {"HSE06": 50, "DD-r²SCAN": 51, "HISS": 53, "r²SCAN": 50}, "Huang_Rhys_factor": {"HSE06": 20.0, "DD-r²SCAN": 20.0, "HISS": 21.0, "r²SCAN": 19.0}}, {"charge": -1, "net_spin_μB": 0, "structure_in_HSE06": "One O lies 0.60 Å from a 4-fold site of C, with 2 C at 1.39 Å and 1 Al at 1.68 Å. One Al lies 0.34 Å from a 4-fold site of C, with 1 O at 1.68 Å and 4 C at 1.79 to 2.23 Å. Those two atoms are 1.68 Å apart.", "relaxation_energy_eV": {"HSE06": 0.64, "DD-r²SCAN": 0.66, "HISS": 0.72, "r²SCAN": 0.56}, "phonon_energy_meV": {"HSE06": 47, "DD-r²SCAN": 47, "HISS": 48, "r²SCAN": 45}, "Huang_Rhys_factor": {"HSE06": 14.0, "DD-r²SCAN": 14.0, "HISS": 15.0, "r²SCAN": 12.0}}], "electron_capture": {"reaction": "Al_C–O_C(0) + e⁻ → Al_C–O_C(-1)", "centre": "neutral", "energy_released_eV": {"HSE06": 2.31, "DD-r²SCAN": 2.38, "HISS": 2.57, "r²SCAN": 1.8}, "barrier_on_the_curves_eV": {"HSE06": "not found, as the level stops moving", "DD-r²SCAN": "not found, as the level stops moving", "HISS": "not found, as the level stops moving", "r²SCAN": "not found, as the level stops moving"}, "Marcus's_barrier_eV": {"HSE06": 0.69, "DD-r²SCAN": 0.68, "HISS": 0.74, "r²SCAN": 0.36}, "emitted_light_eV": {"HSE06": 1.67, "DD-r²SCAN": 1.72, "HISS": 1.84, "r²SCAN": 1.24}, "its_width_at_0_K_eV": {"HSE06": 0.29, "DD-r²SCAN": 0.29, "HISS": 0.32, "r²SCAN": 0.25}, "absorbed_light_that_frees_the_carrier_eV": {"HSE06": 3.3, "DD-r²SCAN": 3.43, "HISS": 3.68, "r²SCAN": 2.75}, "no_cross_section": "The curves give none."}, "hole_capture": {"reaction": "Al_C–O_C(-1) + h⁺ → Al_C–O_C(0)", "centre": "attractive", "energy_released_eV": {"HSE06": 2.99, "DD-r²SCAN": 3.21, "HISS": 3.45, "r²SCAN": 2.55}, "barrier_rests_on_an_extended_curve_in": "HISS", "barrier_on_the_curves_eV": {"HSE06": "not found, as the level stops moving", "DD-r²SCAN": "not found, as the level stops moving", "r²SCAN": "not found, as the level stops moving"}, "Marcus's_barrier_eV": {"HSE06": 1.46, "DD-r²SCAN": 1.61, "HISS": 1.74, "r²SCAN": 1.07}, "emitted_light_eV": {"HSE06": 2.0, "DD-r²SCAN": 2.16, "HISS": 2.34, "r²SCAN": 1.61}, "its_width_at_0_K_eV": {"HSE06": 0.5, "DD-r²SCAN": 0.53, "HISS": 0.56, "r²SCAN": 0.46}, "absorbed_light_that_frees_the_carrier_eV": {"HSE06": 3.63, "DD-r²SCAN": 3.87, "HISS": 4.18, "r²SCAN": 3.12}, "doubts_on_the_cross_section": "An attractive centre often captures much faster through its hydrogen-like states.", "direct_multiphonon_cross_section_at_300_K_cm²": {"HISS": "under 1e-24"}, "in_HSE06": {"coupling_eV_per_u½Å": 0.052, "coupling_taken_at": "Al_C–O_C(0)", "Sommerfeld_factor_at_300_K": 16.0}}, "agreement_between_methods": {"the_level_lies": {"in the gap's upper half": "HSE06, DD-r²SCAN, HISS and r²SCAN"}, "the_electron's_capture_is": {"inverted": "HSE06, DD-r²SCAN, HISS and r²SCAN"}, "the_hole's_capture_is": {"inverted": "HSE06, DD-r²SCAN, HISS and r²SCAN"}, "range_of_λ_among_the_hybrids_as_percent_of_its_mean": 12}, "atoms_in_HSE06": {"orbital_that_takes_the_carrier": "By Löwdin's projections at x = 0.5 and one k-point, which can make like atoms differ, it has 59% on C6 (mostly p) and 8% on O1 (mostly p), and 5% on the half of the atoms that is furthest from the defect.", "bonds_and_near_distances_that_change_most_Å_from_0_to_-1": ["C6–Al1 2.662 → 2.234", "C5–Al1 1.794 → 1.920", "C1–O1 1.449 → 1.393", "C2–O1 1.449 → 1.393", "C6–C7 1.498 → 1.552", "O1–Al1 1.712 → 1.679"], "columns": "atom | place at x = 0, in Å from the defect's middle | move to x = 1, in Å | moments at x = 0 and 1, in μB", "nearest_atoms": ["O1 | -0.41 0.62 -0.41 | 0.07 0.21 0.07 | 0.10 0.00", "Al1 | 0.41 -0.62 0.41 | -0.18 -0.01 -0.18 | 0.02 0.00", "C1 | -1.33 1.27 0.51 | 0.00 0.06 0.01 | 0.01 0.00", "C2 | 0.51 1.27 -1.33 | 0.01 0.06 0.00 | 0.01 0.00", "C3 | -0.57 -1.65 1.47 | 0.01 -0.01 0.00 | 0.00 0.00", "C4 | 1.47 -1.65 -0.57 | 0.00 -0.01 0.01 | 0.00 0.00", "C5 | 1.47 0.38 1.47 | -0.06 -0.05 -0.06 | 0.00 0.00", "C6 | -1.46 -0.85 -1.46 | 0.12 0.00 0.12 | 0.52 0.00", "C7 | -2.21 0.22 -2.21 | 0.05 -0.02 0.05 | 0.03 0.00"]}, "curves_in_HSE06": {"columns": "x | Q in u½Å | the cell's energy in eV above its own minimum, of Al_C–O_C(0) | of Al_C–O_C(-1). Brackets mark a point that the curve leaves out, as one charge's electrons are changing their state there or before it, and a dash one that wasn't obtained.", "points": ["-1.42 | -2.69 | 2.606 | 3.887", "-1.06 | -2.02 | 1.412 | 2.669", "-0.72 | -1.36 | 0.617 | 1.782", "-0.37 | -0.69 | 0.154 | 1.129", "0.00 | 0.00 | 0.000 | 0.638", "0.25 | 0.47 | 0.066 | 0.384", "0.50 | 0.95 | 0.257 | 0.187", "0.75 | 1.42 | 0.567 | 0.052", "1.00 | 1.89 | 0.988 | 0.000", "1.42 | 2.70 | (1.760) | 0.205", "1.70 | 3.22 | – | 0.648", "1.97 | 3.74 | – | 1.452", "2.23 | 4.22 | – | 2.661"]}, "host_crystal": {"primitive_cell_Å": ["0.0000 1.7799 -1.7799", "-1.7799 -1.7799 0.0000", "0.0000 1.7799 1.7799"], "supercell_matrix": [[-3, 0, 3], [-3, 0, -3], [-3, -6, -3]], "nearest_image_Å": 10.7, "means_over_directions_in_r²SCAN": {"optical_permittivity": 5.78, "static_permittivity": 5.78}, "masses_of_one_band_and_valley_in_HSE06": {"electron": {"density_of_states": 0.48, "harmonic_mean": 0.37}, "hole": {"density_of_states": 0.61, "harmonic_mean": 0.33}}}, "notes_on_the_results": {"notes_with_values_in_HSE06_unless_they_name_another_method": ["In HSE06, DD-r²SCAN, HISS and r²SCAN the level stops moving along the line before it reaches the conduction band. An excited state, which an extended curve may follow, or other motions could still take it there, so this doesn't show that electrons are captured slowly.", "In HSE06, DD-r²SCAN and r²SCAN the level stops moving along the line before it reaches the valence band. An excited state, which an extended curve may follow, or other motions could still take it there, so this doesn't show that holes are captured slowly."]}, "run_times": ["HSE06 relaxation and search for lower electronic states in our DFT code, 3 runs (216 atoms): 29 to 36 s each on one H100.", "HSE06 in our DFT code: both charges' relaxations, the points of both curves, and the searches for lower electronic states (216 atoms): 219 s on one H100.", "HSE06 relaxation of the perfect supercell, and band edges in the primitive cell, in our DFT code (216 atoms): 13 s on one H100.", "HSE06 electron–phonon couplings with the band edges in our DFT code (216 atoms): 175 s on one H100.", "DD-r²SCAN in our DFT code: both charges' relaxations, the points of both curves, and the searches for lower electronic states (216 atoms): 257 s on one H100.", "DD-r²SCAN relaxation of the perfect supercell, and band edges in the primitive cell, in our DFT code (216 atoms): 15 s on one H100.", "HISS in our DFT code: both charges' relaxations, the points of both curves, and the searches for lower electronic states (216 atoms): 253 s on one H100.", "HISS relaxation of the perfect supercell, and band edges in the primitive cell, in our DFT code (216 atoms): 24 s on one H100.", "r²SCAN in our DFT code: both charges' relaxations, the points of both curves, and the searches for lower electronic states (216 atoms): 1,668 s on 32 vCPUs (Intel Xeon Platinum 8488C).", "r²SCAN relaxation of the perfect supercell, and band edges in the primitive cell, in our DFT code (216 atoms): 38 s on 32 vCPUs (Intel Xeon)."]}